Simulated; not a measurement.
{"formula": "Zn2Sn2SbP3", "space_group": "C2", "property": "electronic permittivity and Born charges", "method": {"name": "HSE06 perturbation theory, with the ions held, on the structure from r²SCAN+rVV10", "program": "dft", "known_error": "In our tests of HSE06 on 19 crystals without moments, the electronic permittivity was typically 2% from the measured one, and at worst 35% too low."}, "notes": ["Those differ slightly, which adds to the error of any difference between the runs, and can by itself fail a check.", "The structure's stability wasn't tested in HSE06.", "The values leave out spin–orbit coupling.", "The remaining notes are on the crystal's structure and ground state.", "Without spin–orbit coupling, a narrow gap in r²SCAN+rVV10 of a compound of Sb, Te, Hg or Tl can be too wide as well as too narrow."], "caution": "Some of these results are doubtful; see the notes after them.", "structure": {"cell": {"a": 12.957, "b": 5.784, "c": 5.799, "beta": 116.56}, "sites": [["Zn", "4c", 0.1353, 0, 0.8619], ["Sn", "4c", 0.1284, 0.5349, 0.3912], ["Sb", "2a", 0, 0.2332, 0], ["P", "2b", 0, 0.7947, 0.5], ["P", "4c", 0.25, 0.2703, 0.7678]], "relaxed_in": "r²SCAN+rVV10", "starting_structure": "a calculated one from the Open Quantum Materials Database"}, "values": {"electronic_permittivity": null, "refractive_index": null, "principal_refractive_indices": null, "birefringence": null, "reflectance_below_the_gap": null, "electronic_polarisability_Å3_per_formula_unit": null, "electronic_permittivity_tensor": null, "born_charges_e": null}, "ground_state": {"method": "r²SCAN+rVV10", "program": "dft", "energy_above_hull_meV_per_atom": 32, "magnetic_order": "none"}, "notes_on_the_results": {"notes": ["The numbers that follow are only as calculated, and are too unsure to count as results. The response to a field didn't converge with the k-points of our usual mesh, and no finer one was run.", "Electronic permittivity ε∞, with the ions held: 10.30 along b, and from 10.13 to 10.55 in the plane of a and c, with a mean of 10.33. Well below the gap and above the vibrations, the mean gives a refractive index of 3.214, and the birefringence is 0.065.", "Born charges in e, as means over directions: Zn +1.76, Sn +2.38, Sb −1.36 (principal values −1.84, −1.15 and −1.09), P1 −2.40 (principal values −2.77, −2.31 and −2.12), P2 −2.25 (principal values −2.51, −2.31 and −1.95).", "Where the gap without exact exchange is narrow or closed, as it is here, HSE06's electronic permittivity can be far off."]}, "run_times": {"this_property": ["HSE06 single point (8 atoms, 50 k-points): 18 s on 16 vCPUs (AMD EPYC).", "HSE06 DFPT permittivity and Born charges with their ground state (8 atoms, 50 k-points): 15 min on 16 vCPUs (AMD EPYC).", "r²SCAN DFPT permittivity and Born charges with their ground state (8 atoms, 50 k-points): 52 s on 16 vCPUs (AMD EPYC).", "r²SCAN DFPT permittivity and Born charges with their ground state (8 atoms, 200 k-points, further k-points of its own for the field's response): 2.5 min on 16 vCPUs (AMD EPYC).", "Together these used 4.9 vCPU-hours."]}}